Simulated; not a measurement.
{"formula": "AgMg2InS4", "space_group": "Cm", "property": "Raman spectrum", "method": {"name": "harmonic modes at Γ, from force constants, Born charges and Raman tensors by perturbation theory in r²SCAN, with Placzek's formula for a powder's areas at 532 nm and 300 K, off resonance", "program": "The DFT code, with our own scripts for the modes, their symmetries and their areas", "known_error": "In our tests on 40 insulators, half of 110 measured Raman lines were met within 1.4%, and nine in ten within 7%; the line of largest area was the one that is measured strongest in 8 of 10 crystals (whose spectra we took from memory), and no efficiency was set against a measured one."}, "notes": ["Strongest means of largest area. Widths aren't calculated, and a narrow line may stand taller.", "Only a few kinds of bond are examined in naming a mode's motion, so it may also stretch others.", "Stability away from Γ wasn't calculated.", "The remaining notes are on the crystal's structure and ground state.", "r²SCAN puts Cu's and Ag's filled d levels too high, so such a compound's gap is typically 0.6 to 1.1 eV too narrow, and can close."], "caution": "Some of these results are doubtful; see the notes after them.", "values": {"lines_allowed_by_symmetry": 21, "strongest_line_cm-1": 332, "strongest_line_percent_of_area": 19, "strongest_line_efficiency_1e-9_per_cm_per_sr": 670, "total_efficiency_1e-9_per_cm_per_sr": 3500, "lines": [{"frequency_cm-1": 30, "symmetry": "A″", "area_percent_of_strongest": null, "kinetic_energy_and_motion": "Ag 58%, S 21%"}, {"frequency_cm-1": 49, "symmetry": "A′", "area_percent_of_strongest": null, "kinetic_energy_and_motion": "Ag 54%, In 22%, S 16%"}, {"frequency_cm-1": 64, "symmetry": "A′", "area_percent_of_strongest": 20, "kinetic_energy_and_motion": "Ag 49%, S 22%, In 17%"}, {"frequency_cm-1": 67, "symmetry": "A′", "area_percent_of_strongest": 12, "kinetic_energy_and_motion": "S 38%, In 31%, Mg 28%"}, {"frequency_cm-1": 73, "symmetry": "A″", "area_percent_of_strongest": 15, "kinetic_energy_and_motion": "In 42%, S 34%, Mg 23%"}, {"frequency_cm-1": 109, "symmetry": "A″", "area_percent_of_strongest": 3, "kinetic_energy_and_motion": "S 52%, Mg 48%"}, {"frequency_cm-1": 148, "symmetry": "A′", "area_percent_of_strongest": 49, "kinetic_energy_and_motion": "S 51%, Mg 28%"}, {"frequency_cm-1": 170, "symmetry": "A′", "area_percent_of_strongest": 55, "kinetic_energy_and_motion": "S 42%, Ag 24%, Mg 21%"}, {"frequency_cm-1": 200, "symmetry": "A″", "area_percent_of_strongest": 46, "kinetic_energy_and_motion": "S 84%"}, {"frequency_cm-1": 249, "symmetry": "A′", "area_percent_of_strongest": 14, "kinetic_energy_and_motion": "S 67%, Mg 21%"}, {"frequency_cm-1": 263, "symmetry": "A′", "area_percent_of_strongest": 84, "kinetic_energy_and_motion": "S 76%"}, {"frequency_cm-1": 276, "symmetry": "A″", "area_percent_of_strongest": 9, "kinetic_energy_and_motion": "S 84%, In 15%; stretches In–S"}, {"frequency_cm-1": 279, "symmetry": "A′", "area_percent_of_strongest": 26, "kinetic_energy_and_motion": "S 88%"}, {"frequency_cm-1": 283, "symmetry": "A′", "area_percent_of_strongest": 7, "kinetic_energy_and_motion": "S 70%, Mg 25%; stretches In–S and Mg–S"}, {"frequency_cm-1": 295, "symmetry": "A′", "area_percent_of_strongest": 7, "kinetic_energy_and_motion": "S 63%, Mg 34%; stretches Mg–S"}, {"frequency_cm-1": 295, "symmetry": "A″", "area_percent_of_strongest": 4, "kinetic_energy_and_motion": "Mg 50%, S 50%; stretches Mg–S"}, {"frequency_cm-1": 322, "symmetry": "A′", "area_percent_of_strongest": 54, "kinetic_energy_and_motion": "S 54%, Mg 37%; stretches Mg–S and In–S"}, {"frequency_cm-1": 332, "symmetry": "A′", "area_percent_of_strongest": 100, "kinetic_energy_and_motion": "S 51%, Mg 43%; stretches Mg–S and In–S"}, {"frequency_cm-1": 342, "symmetry": "A′", "area_percent_of_strongest": 16, "kinetic_energy_and_motion": "S 54%, Mg 45%; stretches Mg–S"}, {"frequency_cm-1": 358, "symmetry": "A′", "area_percent_of_strongest": 2, "kinetic_energy_and_motion": "Mg 57%, S 43%; stretches Mg–S"}, {"frequency_cm-1": 379, "symmetry": "A″", "area_percent_of_strongest": "<1", "kinetic_energy_and_motion": "Mg 56%, S 44%; stretches Mg–S"}], "optical_modes_by_where_symmetry_allows_them": {"Raman and infrared": "14A′ + 7A″"}, "mean_electronic_permittivity": 4.96}, "structure": {"cell": {"a": 14.794, "b": 4.067, "c": 7.064, "beta": 117.36}, "sites": [["Ag", "2a", 0, 0, 0], ["Mg", "2a", 0.2298, 0, 0.5718], ["Mg", "2a", 0.7373, 0, 0.086], ["In", "2a", 0.4774, 0, 0.513], ["S", "2a", 0.1899, 0, 0.1998], ["S", "2a", 0.4143, 0, 0.7735], ["S", "2a", 0.6698, 0, 0.6888], ["S", "2a", 0.9283, 0, 0.2777]], "relaxed_in": "r²SCAN", "starting_structure": "a calculated one, made by putting other elements into a structure from the Materials Project or the Crystallography Open Database and relaxing it with the learned potential PET-OMat"}, "ground_state": {"method": "r²SCAN", "program": "dft", "energy_above_hull_meV_per_atom": 37, "magnetic_order": "none"}, "notes_on_the_results": {"notes": ["Its lines under 50 cm⁻¹ aren't counted among the strongest, in the shares or in the efficiencies. They lie close to the laser's own line, and their areas go nearly as the inverse square of an unsure frequency. As calculated, and in percent of the strongest line above 50 cm⁻¹, those areas are 19 at 30 and 30 at 49 cm⁻¹.", "The line at 263 cm⁻¹ is 84% as strong as the strongest, so a small error could make them change places.", "In the vibration at 332 cm⁻¹, with the largest move of an atom taken as 0.1 Å, the first-order changes of length include −0.07 to +0.09 Å for Mg–S (2.41 to 2.51 Å long, and changing most at 2.51), −0.10 to −0.01 Å for In–S (2.42 to 2.53 Å long, and changing most at 2.42) and 0.00 to +0.03 Å for Ag–S (2.50 to 2.62 Å long, and changing most at 2.50).", "For the three strongest lines above 50 cm⁻¹, the sites with at least 15% of the kinetic energy are: Mg2 (35%) and S2 (28%) in the A′ line at 332 cm⁻¹; S4 (54%) in the A′ line at 263 cm⁻¹; S2 (27%), Ag (24%) and Mg1 (18%) in the A′ line at 170 cm⁻¹. An element's sites are numbered in the structure's order.", "With a least direct gap of only 1.08 eV in r²SCAN, the Raman strengths are rough, and in our test a gap of 1.2 eV gave ZnO the wrong strongest line. They grow fast as a gap narrows, so any error in the gap shows in them, and a laser of 2.33 eV that is near the real gap, or above it, gives other strengths, by resonance.", "Polar modes are given at their transverse frequencies, with only the Raman area that is scattered within about 15 cm⁻¹ of those. Their longitudinal and oblique waves scatter at other frequencies, up to 407 cm⁻¹, and are left out of the lines, the total and the shares."]}, "run_times": {"this_property": ["r²SCAN DFPT Γ-point phonons, permittivity and Born charges with their ground state (8 atoms, 135 k-points, 525-point k-mesh for the density and further k-points of its own for the field's response): 87 s on 16 vCPUs (AMD EPYC).", "r²SCAN DFPT Raman tensors and χ⁽²⁾ with their ground state (8 atoms, 48 k-points, 972-point k-mesh for the density and further k-points of its own for the field's response): 6.5 min on 16 vCPUs (AMD EPYC).", "Together these used 2.1 vCPU-hours."]}}